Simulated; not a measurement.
{"formula": "CoV3O8", "space_group": "Iba2", "property": "effective masses", "method": {"name": "r²SCAN+U without spin–orbit coupling or phonons, as the bare bands' conductivity masses, averaged over each edge's carriers at 300 K", "program": "The DFT code and BoltzTraP2 26.3.1"}, "notes": ["A carrier's mass is the harmonic mean over directions.", "The distance to the next band is the least at one k-point, among the states within 0.1 eV of the edge.", "The moments are held in their order, which a real crystal may have lost at 300 K. Another order, even of nearly the same energy, can halve or double a heavy mass.", "Values are capped at 50 mₑ. A heavier mass is only rough, and the interpolation's noise can make it far too light.", "These masses can depend strongly on the U, and with the same U two codes differed by a quarter in one of our tests. Real carriers in such a crystal may hop as small polarons, which are left out.", "Coordinates of k are in the reciprocal axes of the conventional cell.", "The remaining notes are on the crystal's structure and ground state.", "In our tests on oxides, the gap in r²SCAN with a U missed measured ones by 0.5 eV on average, and was about as often too wide as too narrow.", "r²SCAN+U can choose the wrong magnetic order, or give one to a crystal that really has none."], "caution": "Some of these results are doubtful; see the notes after them.", "structure": {"cell": {"a": 9.84, "b": 14.275, "c": 8.431}, "sites": [["Co", "8c", 0.1732, 0.1568, 0], ["V", "8c", 0.0562, 0.2978, 0.3081], ["V", "8c", 0.1594, 0.1505, 0.6186], ["V", "8c", 0.1679, 0.477, 0.8133], ["O", "8c", 0.0113, 0.1112, 0.5629], ["O", "8c", 0.0177, 0.4201, 0.3166], ["O", "8c", 0.0868, 0.2321, 0.7993], ["O", "8c", 0.146, 0.2635, 0.4711], ["O", "8c", 0.1508, 0.2729, 0.1464], ["O", "8c", 0.2209, 0.4174, 0.6606], ["O", "8c", 0.2245, 0.0807, 0.8019], ["O", "8c", 0.2256, 0.4237, 0.9758]], "relaxed_in": "r²SCAN+U (U = 2.3 eV on Co and 1 eV on V)", "starting_structure": "a calculated one from the Materials Project"}, "values": {"electron_mass_mₑ": 5.9, "electron_masses_by_direction_mₑ": {"along b": 4.8, "along a": 5.9, "along c": 7.7}, "electron_density_of_states_mass_mₑ": 4.4, "effective_density_of_conduction_states_at_300_K_per_cm3": 2.3e+20, "conduction_bottom_at": "Γ", "distance_to_the_next_conduction_band_of_its_spin_eV": 0.04, "hole_mass_mₑ": 12, "hole_masses_by_direction_mₑ": {"along c": 4.3, "along b": "over 50", "along a": "over 50"}, "hole_density_of_states_mass_mₑ": 11, "effective_density_of_valence_states_at_300_K_per_cm3": 8.9e+20, "valence_top_at": "zone-boundary point k = (0, 1, 0)", "distance_to_the_next_valence_band_of_its_spin_eV": 0.03}, "ground_state": {"method": "r²SCAN+U", "program": "dft", "energy_above_hull_meV_per_atom": 0, "magnetic_order": "antiferromagnetic", "kind_of_order_is_decided_in_this_method": false}, "notes_on_the_results": {"notes": ["Holes, whose edge lies at the zone-boundary point k = (0, 1, 0): 4.34 mₑ along c, 140 along b and 270 along a, with a harmonic mean of 12.4. Their density-of-states mass, with all bands and valleys, is 10.8 mₑ. At the edge's own wavevector, the next band of its spin lies 0.18 eV lower. Among the states within 0.1 eV of the edge, that vertical distance falls to about 0.03 eV.", "The gap of these bands, 1.67 eV, is well under HSE06's, 2.98, but HSE06 can overstate the gaps of such compounds, so either may be the nearer.", "The remaining notes are on the crystal's structure and ground state.", "The magnetic order is undecided, since the lowest states are too close to rank with confidence.", "The gap depends on the order: in r²SCAN+U and on the same k-points, another state, with a net moment of 4.0 μB per formula unit, has a gap that is 0.11 eV narrower."], "on_the_method": {"known_error": "We have no test on magnets or on bands as narrow as its electrons' and holes', whose masses depend strongly on the functional and the U, and whose real carriers often hop as small polarons."}}, "run_times": {"this_property": ["r²SCAN+U single point with band energies, 6 runs (48 atoms, 72 k-points, spin-polarised): from 69 s (bands at 39 k-points) to 8.2 min (bands at 251 k-points) on 16 vCPUs, summing to 25 min.", "BoltzTraP2, band interpolation and Boltzmann transport (48 atoms, 22 bands, 250 irreducible k-points): 5 s on 4 vCPUs (Intel Xeon).", "Together these used 6.6 vCPU-hours."]}}